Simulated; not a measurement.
{"formula": "NaCeCu2Cl8", "space_group": "P-1", "property": "electric field gradients and quadrupole couplings", "method": {"name": "r²SCAN+U (U = 1 eV on Ce)", "program": "dft", "known_error": "In our tests on 74 crystals, none a known magnet or with a U, 83 quadrupole couplings lay typically 10% from the measured ones, but small ones can be far off, and in four salts with nearly degenerate d orbitals Fe's Mössbauer splittings were mostly 1.6 to 3 times too large."}, "notes": ["The gradients are for atoms at rest. Vzz is the tensor's principal value of largest size. A coupling is the size of eQVzz/h, for the isotope's tabulated quadrupole moment Q (Stone, IAEA, INDC(NDS)-0833, 2021). A site's number counts its element's sites in the structure's order.", "Spin–orbit coupling is left out, which can move the gradients at and beside Ce. In our tests it moved some heavy elements' by next to nothing, and Bi's in Bi₂Se₃ by over half.", "The gradients are those of the magnetic state, whose order, uneven filling of the orbitals or slight distortion can give a site a gradient or an asymmetry that the structure's symmetry forbids. Where it makes a site's atoms differ, the largest is given. An NQR line leaves out the hyperfine field of that order, which would split it.", "The remaining notes are on the crystal's structure and ground state.", "r²SCAN binds monovalent Cu in halides too weakly against divalent Cu and the metal, by 0.3 to 0.5 eV for each Cu atom in our tests against measurement. So it makes the real CuCl, CuBr and CuI unstable, and halides with less Cu too stable.", "r²SCAN+U can choose the wrong magnetic order, or give one to a crystal that really has none."], "caution": "Some of these results are doubtful; see the notes after them.", "structure": {"cell": {"a": 6.315, "b": 6.618, "c": 8.276, "alpha": 108.11, "beta": 89.71, "gamma": 103.4}, "sites": [["Na", "1a", 0, 0, 0], ["Ce", "1b", 0, 0, 0.5], ["Cu", "2i", 0.4513, 0.6406, 0.1681], ["Cl", "2i", 0.1035, 0.7759, 0.6802], ["Cl", "2i", 0.1187, 0.7523, 0.2027], ["Cl", "2i", 0.401, 0.2594, 0.5618], ["Cl", "2i", 0.4287, 0.275, 0.0634]], "relaxed_in": "r²SCAN+U (U = 1 eV on Ce)", "starting_structure": "a calculated one from the Alexandria database"}, "values": {"sites": {"Na": {"Vzz_1e21_V_per_m2": -0.5, "asymmetry": 0.63, "isotope": "23Na", "quadrupole_coupling_size_MHz": 1.26, "highest_NQR_line_MHz": 0.671}, "Ce": {"Vzz_1e21_V_per_m2": null}, "Cu": {"Vzz_1e21_V_per_m2": -9.65, "asymmetry": 0.29, "Vzz_axis": "at 82° to its shortest bond (to Cl)", "isotope": "63Cu", "quadrupole_coupling_size_MHz": 51.3, "highest_NQR_line_MHz": 26.0}, "Cl1": {"Vzz_1e21_V_per_m2": 3.69, "asymmetry": 0.61, "isotope": "35Cl", "quadrupole_coupling_size_MHz": 7.3, "highest_NQR_line_MHz": 3.87}, "Cl2": {"Vzz_1e21_V_per_m2": 7.29, "asymmetry": 0.46, "isotope": "35Cl", "quadrupole_coupling_size_MHz": 14.4, "highest_NQR_line_MHz": 7.46}, "Cl3": {"Vzz_1e21_V_per_m2": 8.41, "asymmetry": 0.7, "isotope": "35Cl", "quadrupole_coupling_size_MHz": 16.6, "highest_NQR_line_MHz": 8.96}, "Cl4": {"Vzz_1e21_V_per_m2": -11.0, "asymmetry": 0.93, "isotope": "35Cl", "quadrupole_coupling_size_MHz": 21.6, "highest_NQR_line_MHz": 12.3}}}, "ground_state": {"method": "r²SCAN+U", "program": "dft", "energy_above_hull_meV_per_atom": 95, "magnetic_order": "ferromagnetic", "kind_of_order_is_decided_in_this_method": false}, "notes_on_the_results": {"notes": ["In 10²¹ V/m², Vzz comes out as −9.07 (asymmetry 0.77) at Ce. That isn't given as a value, since the f shell may be partly filled, and this calculation can't be relied on for which of its orbitals are filled.", "By Löwdin's projections, Cu's d orbitals hold 9.58 electrons, and dxy + dx²−y² − (dxz + dyz)/2 − dz² is −0.32, with z along the axis of Vzz. These counts move charge from anions to cations, so they compare only between sites with like neighbours, and to about 0.03 electron. A positive imbalance makes Vzz more positive, but uneven p orbitals, which aren't counted, often outweigh it.", "Where the asymmetry is near 1, Vzz's sign and axis say little.", "The remaining notes are on the crystal's structure and ground state.", "The magnetic order is undecided, since the lowest states are too close to rank with confidence.", "The gap depends on the order: in r²SCAN+U and on the same k-points, another state, with opposed spins and no net moment, has a gap that is 0.05 eV wider.", "The crystal has moments on Cu, which has no U, and in our tests on such compounds the gap in r²SCAN+U was typically a third of HSE06's."]}, "run_times": {"this_property": ["r²SCAN+U single point with electric field gradients (12 atoms, 144 k-points, spin-polarised): 62 s on 16 vCPUs (Intel Xeon).", "r²SCAN+U single point (12 atoms, 144 k-points, spin-polarised): 75 s on 16 vCPUs (Intel Xeon).", "Together these used 37 vCPU-minutes."]}}